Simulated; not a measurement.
{"formula": "Pd6Ag2P", "space_group": "Fm-3m", "property": "Bader charges", "method": {"name": "r²SCAN, with Bader's analysis of the density", "program": "our DFT code", "known_error": "In our tests on over 100 crystals, our DFT code's and VASP's mean charges of an element differed by 0.01 e in the median, and by about 0.3 e at most, in perchlorates, where our DFT code's match a calculation with all the electrons."}, "notes": ["A Bader charge is not an oxidation state: in a salt it's usually smaller, and in an alloy it also counts how the atoms share the space.", "Our own script averages the atoms' charges, and gives any maximum of the density on a bond between two like atoms of a non-metal or metalloid to those atoms.", "Electrons between the atoms, as in an electride, count as an atom's unless the density has a maximum there."], "values": {"mean_charges_e": {"Pd": -0.13, "Ag": 0.17, "P": 0.45}, "mean_basin_volumes_Å3": {"Pd": 16.6, "Ag": 17.0, "P": 10.2}}, "structure": {"cell": {"a": 8.313}, "sites": [["Pd", "24e", 0.2649, 0, 0], ["Ag", "8c", 0.25, 0.25, 0.25], ["P", "4a", 0, 0, 0]], "relaxed_in": "r²SCAN", "starting_structure": "a calculated one from the Alexandria database"}, "ground_state": {"method": "r²SCAN", "program": "our DFT code", "energy_above_hull_meV_per_atom": 7, "magnetic_order": "none"}, "run_times": {"this_property": ["Our DFT code, r²SCAN single point with Bader charges (9 atoms, 9×9×9 k-mesh): 20 s on 4 vCPUs (AMD EPYC)."]}}